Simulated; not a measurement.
{"formula": "Li2CuSbS4", "space_group": "I-42m", "property": "relaxed structure and formation energy", "method": {"name": "r²SCAN", "program": "dft", "known_error": "On compounds other than oxides and halides in our tests, it missed measured formation enthalpies by 0.06 eV per atom and volumes by 1.6% on average. Its competing phases and elements may have used any of our builds. Put on one zero, their energies agreed within 0.13 meV per atom in nine of ten, but about one magnetic run in fifty ended in another state."}, "notes": ["A learned potential took the relaxation's first steps, and DFT finished it. No distortion of lower symmetry was looked for, except any that an order of spins or orbitals brings, so the crystal may be unstable against one.", "The values with spin–orbit coupling rest on a further run, with no atom moved. All the others leave it out.", "The hull is built from a list of measured and predicted phases of these elements, in the same method. Most of those were relaxed by a learned potential and then loosely by DFT, which in a few left the potential's cell as it was.", "In our tests the cohesive energies of 22 transition metals missed by 0.4 eV per atom on average, and a compound carries its elements' errors in proportion.", "The formation energy is relative to bcc Li, fcc Cu, rhombohedral Sb and orthorhombic S₈.", "Our list of phases has no other structure of this formula, so none was compared.", "r²SCAN puts Cu's and Ag's filled d levels too high, so such a compound's gap is typically 0.6 to 1.1 eV too narrow, and can close."], "values": {"formation_energy_eV_per_atom": -0.751, "energy_above_hull_meV_per_atom": 21, "cohesive_energy_eV_per_atom": 3.43, "band_gap_eV": 1.04, "gap_is_direct": false, "least_direct_gap_eV": 1.11, "density_g_per_cm3": 3.29, "volume_Å3_per_atom": 20.63, "magnetic_order": "none", "formation_energy_with_spin_orbit_eV_per_atom": -0.748, "band_gap_with_spin_orbit_eV": 1.04, "least_direct_gap_with_spin_orbit_eV": 1.1, "dimensions_of_bonding": 3, "is_polar": false, "nearest_neighbours_Å": {"Cu–S": 2.32, "Sb–S": 2.38, "Li–S": 2.41}, "neighbours": {"Li": "4 S at 2.41 Å [LiS₄ tetrahedron, angles 105 to 112°]", "Cu": "4 S at 2.32 Å [CuS₄ tetrahedron]", "Sb": "4 S at 2.38 Å [SbS₄ tetrahedron]", "S": "1 Cu at 2.32 Å, 1 Sb at 2.38 Å and 2 Li at 2.41 Å"}, "shortest_distances_of_other_pairs_Å": {"Li–Li": 3.82, "Cu–Sb": 3.82, "Li–Cu": 3.91, "Li–Sb": 3.91}, "lowest_mixture_of_other_formulas": [{"formula": "Li3SbS4", "space_group": "Pmn2_1", "share_of_atoms": 0.667, "formation_energy_eV_per_atom": -0.995, "structure_is_from": "the Materials Project"}, {"formula": "Cu9Sb4S12", "space_group": "R3", "share_of_atoms": 0.26, "formation_energy_eV_per_atom": -0.347, "structure_is_by_analogy": true}, {"formula": "CuS", "space_group": "R-3m", "share_of_atoms": 0.062, "formation_energy_eV_per_atom": -0.293, "structure_is_from": "our own calculations"}, {"formula": "S", "share_of_atoms": 0.01}], "energy_above_that_mixture_meV_per_atom": 21}, "structure": {"cell": {"a": 5.409, "c": 11.281}, "sites": [["Li", "4d", 0, 0.5, 0.25], ["Cu", "2a", 0, 0, 0], ["Sb", "2b", 0, 0, 0.5], ["S", "8i", 0.245, 0.245, 0.1206]], "relaxed_in": "r²SCAN", "before_relaxation": {"source": "a calculated one from the Alexandria database", "space_group": "I-42m", "cell": {"a": 5.454, "c": 11.37}, "sites": [["Li", "4d", 0, 0.5, 0.25], ["Cu", "2a", 0, 0, 0], ["Sb", "2b", 0, 0, 0.5], ["S", "8i", 0.2438, 0.2438, 0.1208]]}}, "notes_on_the_results": {"notes": ["Through its 4 S, Li shares corners with 4 Li (Li–S–Li 105°), 4 Cu and 4 Sb. Through its 4 S, Cu shares corners with 8 Li and 4 Sb. Through its 4 S, Sb shares corners with 8 Li and 4 Cu.", "The CuS in the mixture lies 8 meV per atom below a measured form, which is in space group P6_3/mmc (COD 9009723).", "No moments survive from a start with parallel spins.", "The band gap is indirect, from Γ to the zone-boundary point k = (0.5, 0.5, 0). The least direct gap lies at Γ. Here k is in the reciprocal axes of the conventional cell."]}, "run_times": {"relaxation_and_ground_state": ["The learned potential PET-MAD, first guess at the structure, which DFT may not use (8 atoms): 16 s on 4 vCPUs (Intel Xeon).", "r²SCAN single point, 3 runs (8 atoms): from 3 s (32 k-points) to 7 s (75 k-points, spin-polarised) on 4 vCPUs (AMD EPYC), summing to 16 s.", "r²SCAN relaxation (8 atoms, 75 k-points, 5 steps): 5 s on 4 vCPUs (AMD EPYC).", "r²SCAN single point with band energies, 2 runs (8 atoms, 75 k-points): 5 s (bands at 25 k-points) and 7 s (bands at 61 k-points) on 4 vCPUs (AMD EPYC).", "r²SCAN+SOC single point with band energies (8 atoms, 32 k-points, bands at 9 k-points): 7 s on 4 vCPUs (AMD EPYC).", "Together these used 3.7 vCPU-minutes."]}}